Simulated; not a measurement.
{"formula": "CdSeF6", "space_group": "R-3", "property": "refractive index and optical absorption", "method": {"name": "r²SCAN by independent particles, moved to HSE06's gap, without excitons, local fields, phonons or spin–orbit coupling", "program": "dft", "known_error": "In our tests on 54 crystals with direct gaps over 1.2 eV, it missed the refractive index measured below the gap by 3% on average, while Abbe numbers were about a quarter too high, and absorption near the edge was often only half the measured."}, "notes": ["The onsets rest on HSE06's gap, which is too narrow in such halides, and leave out excitons, which lower a real edge and so take back part of that error. In our tests on five, that gap lay from 1.5 eV under the measured edge of absorption to 0.3 above it.", "Coordinates of k are in the reciprocal axes of the conventional cell.", "The remaining notes are on the crystal's structure and ground state.", "The gap of a halide in r²SCAN is typically 25 to 35% too narrow, by our tests."], "values": {"refractive_index_at_long_wavelengths": 1.71, "electronic_permittivity": 2.93, "refractive_index_at_589_nm": 1.75, "refractive_index_at_589_nm_by_polarisation": {"across c": 1.74, "along c": 1.76}, "birefringence_at_long_wavelengths": 0.016, "birefringence_at_589_nm": 0.017, "abbe_number": 27, "onset_of_direct_absorption_at_1_per_μm_eV": 5.28, "onset_above_band_gap_eV": 0.46, "onset_of_direct_absorption_at_10_per_μm_eV": 5.31, "direct_absorption_at_589_nm_per_μm": 0, "efficiency_of_an_ideal_solar_cell_0.5_μm_thick_by_direct_absorption_percent": 0.0}, "structure": {"cell": {"a": 5.236, "c": 14.673}, "sites": [["Cd", "3a", 0, 0, 0], ["Se", "3b", 0, 0, 0.5], ["F", "18f", 0.008, 0.3051, 0.5771]], "relaxed_in": "r²SCAN", "starting_structure": "a calculated one from the Alexandria database"}, "ground_state": {"method": "r²SCAN", "program": "dft", "energy_above_hull_meV_per_atom": 121, "magnetic_order": "none"}, "notes_on_the_results": {"notes": ["Every transition is moved up by 0.98 eV, which makes the least direct gap 5.28 eV, as in HSE06. The band gap in HSE06 is 4.82 eV, and without phonons nothing is absorbed between the two.", "The transition across r²SCAN's least direct gap, at the zone-boundary point k = (0, 0, 1.5), is allowed: its Kane energy 2|p|²/m is 2.07 eV, as a mean over polarisations (0.00 across c and 6.2 along c).", "Up to 12 eV, the mean ε₂, smoothed by 0.1 eV, has peaks of 4.5 at 5.5 eV, 4.3 at 6.2 eV and 3.6 at 9.5 eV."]}, "run_times": {"this_property": ["HSE06 single point with band energies (8 atoms, 50 k-points, bands at 2 k-points): 14 s on 16 vCPUs (Intel Xeon).", "r²SCAN single point with independent-particle optics (8 atoms, 162 k-points, 81-point k-mesh for the optics, 65 bands, k·p interpolation between the k-points): 29 s on 4 vCPUs (Intel Xeon).", "r²SCAN single point with independent-particle optics (8 atoms, 162 k-points, 1 k-point for the optics, 15 empty bands): 11 s on 4 vCPUs (Intel Xeon).", "Together these used 6.4 vCPU-minutes."]}}